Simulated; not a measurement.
{"formula": "MgFe3C", "space_group": "R-3m", "property": "magnetic ground state among collinear orders", "method": {"name": "r²SCAN", "program": "dft", "known_error": "On metals of V to Ni other than oxides and halides in our tests, it told rightly whether a magnet has a net moment or is an antiferromagnet in 82 of 96, made strong magnets' net moments 14% too large on average, and gave moments to 13 of 22 that have no magnetic order. Its competing phases and elements may have used any of our builds. Put on one zero, their energies agreed within 0.13 meV per atom in nine of ten, but about one magnetic run in fifty ended in another state."}, "notes": ["The moments are spins alone, and a site's is that within a sphere whose radius is about 0.4 of its atom's shortest bond.", "r²SCAN puts the magnetic metals Cr, Fe and Co too low in energy beside many of their compounds, so one that has been made can seem unstable, most of all where that element is among its competing phases.", "Plain r²SCAN's moments in the antiferromagnetic metals that we tested were about right where the measured ones are large, but 1 to 2 μB too high where those are about 2 μB or less. Plain r²SCAN also gives moments, small or large, to many metals that have no magnetic order."], "caution": "Some of these results are doubtful; see the notes after them.", "structure": {"cell": {"a": 5.391, "c": 7.082}, "sites": [["Mg", "3a", 0, 0, 0], ["Fe", "9e", 0.5, 0, 0], ["C", "3b", 0, 0, 0.5]], "relaxed_in": "r²SCAN", "starting_structure": "a calculated one, made by putting other elements into a structure from the Materials Project or the Crystallography Open Database and relaxing it with the learned potential PET-OMat"}, "values": {"magnetic_order": "antiferromagnetic", "kind_of_order_is_decided_in_this_method": true, "net_moment_μB_per_formula_unit": 0.0, "site_moments_μB": {"Fe": [2.4, -2.4]}, "list_of_orders": [{"order": "the ground state's order (spins opposed in half of the Fe–Fe pairs at 2.74 Å and all of the bridged Fe–Fe pairs at 3.88 Å)", "energy_meV_per_magnetic_atom": -37}, {"order": "parallel spins", "energy_meV_per_magnetic_atom": 0}, {"order": "spins opposed in 1/3 of the Fe–Fe pairs at 2.74 Å and 1/3 of the bridged Fe–Fe pairs at 3.88 Å", "energy_meV_per_magnetic_atom": 26}]}, "ground_state": {"method": "r²SCAN", "program": "dft", "energy_above_hull_meV_per_atom": 127}, "notes_on_the_results": {"notes": ["By their coarse meshes of k-points, the list's energies can be several meV off.", "The crystal's relaxation began in space group Pm-3m with 5 atoms in the primitive cell, and didn't keep that symmetry.", "Spins are parallel out to 2.70 Å, and opposed in all of the Fe–Fe pairs at 2.83 Å and in all at 3.91 Å. The spins form alternating (001) layers, 2.4 Å apart. In the usual cubic axes of the undistorted crystal, they are (111) layers.", "This is the lowest state found from 11 collinear starts. The list's distances and energies, per Fe, are from rougher runs with fewer k-points, on the structure relaxed from parallel spins. With the two compared states relaxed and with the full k-points, this state lies 72 meV per Fe below parallel spins. The list leaves out further states, from +84 up."]}}